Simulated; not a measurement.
{"material": "amorphous La₅₀Sr₅₀ oxide", "nominal_atomic_percent": {"La": 22.22, "O": 55.56, "Sr": 22.22}, "how_its_cells_were_made": "The learned potential PET-MAD-S 1.6 cooled 6 melts of about 99 atoms (starting temperature 3900 to 4300 K) at 85 to 280 K/ps, with its pressure corrected to DFT's, to 45% of their starting temperature, and then to 300 K in a few ps. VASP, in r²SCAN+rVV10 without spin, then relaxed each glass's atoms and volume at 0 K. Springs kept the hot anions from pairing. So fast a quench leaves more disorder than a real glass has, and the composition may really crystallise or unmix.", "cell": "Number 6 of 6. One cell's values scatter about the glass's.", "atoms_in_the_cell": {"La": 22, "O": 55, "Sr": 22}, "structure": {"method": "A learned potential's quench, last relaxed in r²SCAN+rVV10 by our DFT code.", "cubic_cell_side_angstrom": 12.232, "positions_angstrom": {"La": [[6.81, 6.64, 9.87], [2.03, 0.81, 1.1], [5.14, 0.07, 7.34], [1.54, 6.18, 1.99], [11.39, 9.03, 7.71], [1.54, 3.87, 11.28], [11.18, 2.25, 9.53], [5.62, 0.91, 1.31], [10.83, 6.05, 12.08], [10.45, 5.72, 8.51], [8.09, 0.24, 9.98], [10.94, 0.3, 0.26], [4.65, 4.6, 0.82], [7.35, 9.43, 7.54], [4.42, 1.72, 10.46], [10.98, 2.96, 5.92], [11.53, 9.27, 1.56], [1.74, 7.49, 10.22], [5.3, 10.02, 10.66], [1.44, 11.66, 6.82], [7.42, 3.01, 7.22], [9.41, 8.86, 10.48]], "O": [[6.38, 11.11, 8.89], [3.61, 11.88, 11.96], [6.22, 4.5, 5.43], [6.7, 2.26, 2.82], [1.84, 10.44, 2.94], [11.82, 10.52, 5.85], [2.71, 7.34, 5.24], [7.15, 8.73, 11.49], [5.96, 8.17, 5.85], [3.6, 10.89, 6.11], [5.91, 5.8, 2.4], [3.13, 3.38, 9.53], [6.19, 1.74, 8.83], [6.31, 5.57, 11.78], [9.37, 4.62, 6.46], [3.15, 4.75, 2.88], [11.56, 7.02, 6.68], [6.31, 11.05, 2.69], [5.57, 8.42, 8.92], [9.3, 1.75, 8.12], [9.52, 11.05, 11.35], [9.77, 8.22, 0.56], [0.54, 1.54, 11.25], [3.13, 2.63, 0.2], [6.22, 1.4, 5.85], [0.04, 1.45, 2.14], [9.38, 10.4, 8.56], [5.92, 2.65, 12.03], [12.13, 7.64, 3.13], [6.64, 11.87, 11.74], [0.2, 4.68, 1.03], [2.73, 5.76, 12.08], [9.86, 1.3, 4.79], [9.03, 6.03, 10.61], [3.63, 1.12, 2.92], [11.94, 4.31, 4.25], [0.52, 11.01, 0.2], [0.78, 7.85, 0.35], [8.36, 6.95, 4.0], [6.7, 4.91, 8.35], [9.21, 4.85, 1.29], [2.68, 6.51, 8.35], [7.99, 10.73, 5.72], [12.09, 3.82, 7.77], [3.19, 0.45, 8.57], [10.12, 11.19, 2.12], [3.03, 9.25, 10.68], [1.29, 9.66, 8.19], [0.76, 1.36, 5.53], [8.68, 7.58, 8.25], [9.52, 1.8, 11.22], [3.03, 3.75, 6.04], [0.04, 0.48, 8.4], [11.56, 4.57, 10.41], [11.46, 7.66, 9.76]], "Sr": [[7.72, 0.42, 4.15], [4.6, 6.16, 4.39], [2.48, 9.71, 0.71], [7.65, 6.87, 1.09], [10.61, 6.41, 4.52], [1.14, 8.93, 4.66], [7.54, 6.29, 6.3], [11.65, 12.14, 3.86], [1.87, 2.43, 7.69], [10.92, 3.38, 2.24], [9.92, 11.99, 6.82], [3.74, 8.52, 7.2], [1.4, 5.7, 6.42], [4.3, 4.75, 7.95], [7.26, 9.09, 4.12], [8.01, 3.76, 11.61], [8.03, 10.45, 0.92], [1.56, 11.48, 10.14], [4.88, 2.78, 4.45], [3.99, 11.15, 3.8], [1.78, 2.93, 3.93], [7.64, 4.52, 3.37]]}}, "density": {"method": "The volume that VASP's r²SCAN+rVV10 gave after the learned potential's quench.", "known_error": "It was 4% from the measured density (root mean square) in 45 oxide glasses and dense films.", "g_per_cm3": 5.32}, "thermal_conductivity": {"method": "Calculated by the harmonic theory of Allen and Feldman, in r²SCAN+rVV10 without spin, by our plane-wave PAW DFT code. That relaxed the cell's atoms again at its volume, to 0.003 eV/Å, and found its force constants by perturbation theory, at 500 eV and Γ. They were interpolated to 4×4×4 wavevectors, with the long-ranged forces of the Born charges. A mode's diffusivity sums its couplings to the others by the heat flux, and we gave that sum's delta function a Gaussian's standard deviation of 0.73 meV, which is four spacings of the lower half of the modes. The modes have Bose–Einstein statistics, and the structure is frozen at every temperature. Anharmonicity, the long free paths of sound waves, any electrons' heat and a film's interfaces are left out.", "known_error": "It usually reads low, and it failed its check on films. For about 55 bulk oxide glasses at room temperature, it gave a median 0.8 of the measured value, and 0.65 to 1.1 for eight in ten. About a quarter of those were measured as diffusivities, which we multiplied by our own heat capacities. For 19 oxide and nitride films the median was 0.8 too, but that range was 0.5 to 1.6, and it predicted the changes between one laboratory's films no better than assuming none. In–Zn and In–Ga–Zn oxides read 0.45 to 0.75, and no oxide of Hf or Zr could be checked. Other temperatures are nearly unchecked, and the cold values can be much lower still, as Si₃N₄'s was at 100 K.", "at_300_k_w_per_m_k": 0.706, "along_x_y_and_z_at_300_k_w_per_m_k": [0.715, 0.721, 0.683], "by_temperature_w_per_m_k": {"100 K": 0.452, "150 K": 0.57, "200 K": 0.638, "250 K": 0.68, "300 K": 0.706, "400 K": 0.736, "500 K": 0.751, "600 K": 0.759}}, "dielectric_response": {"method": "Perturbation theory in r²SCAN+rVV10 by our DFT code, on a shifted 2×2×2 mesh, with the ions' part from the harmonic modes at Γ. One soft mode can dominate that part in a cell.", "known_error": "These weren't themselves checked against measurements. In 356 oxide cells both constants were a median 2% above those of a method in VASP, whose static constant erred by about 25% against measured oxides. That one was 1.6 to 1.8 times too high for five of nine films with much La or Zr, and only 0.4 to 0.6 of the four highest measured constants, those of Nb₂O₅, SrTa₂O₆, LaLuO₃ and a bismuth borate.", "electronic_dielectric_constant": 3.83, "static_dielectric_constant": 20.5, "mean_born_charges_e": {"La": 3.85, "O": -2.5, "Sr": 2.4}}, "notes_on_the_results": {"remarks": ["4 of the 6 melts showed Bragg peaks at first, and ended amorphous only when cooled again, faster."]}, "run_times": ["r²SCAN+rVV10 relaxation, perturbation theory with a field and Allen–Feldman sums in our DFT code (99 atoms): 747 s on 16 vCPUs (AMD EPYC)."]}